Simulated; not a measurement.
{"formula": "La3Ag4Si4", "space_group": "Immm", "property": "surface energy and work function", "of": {"face": "(0 1 0)", "termination": "La3Ag4Si4, with La3Ag4Si4 at 2.17 Å beneath it as cut"}, "method": {"name": "r²SCAN on a slab", "program": "dft", "known_error": "In our r²SCAN tests, work functions were 0.2 eV too low on average and up to 0.7 (37 faces of 16 crystals), and five elements' mean surface energies within 21% of measurement; compounds' are untested."}, "notes": ["The surface stress is rough: in our test on one face of a metal, it went from 0.8 to 1.9 N/m with the mesh and the thickness.", "The cut breaks 14.4 La–Si (3.25 to 3.29 Å), 10.8 La–Ag (3.37 to 3.38 Å), 7.2 Ag–Si (2.51 to 2.64 Å) and 3.6 Ag–Ag (3.07 Å) bonds per nm², for the two new faces together.", "The slab is bare and stoichiometric. A learned potential (PET-OMat) chose its cut and starting positions, from which r²SCAN relaxed it. A reconstruction may have been missed, and no other thickness was tried."], "structure": {"cell": {"a": 4.323, "b": 4.347, "c": 25.728}, "sites": [["La", "2a", 0, 0, 0], ["La", "4j", 0.5, 0, 0.3507], ["Ag", "4i", 0, 0, 0.2501], ["Ag", "4j", 0.5, 0, 0.0948], ["Si", "4i", 0, 0, 0.4537], ["Si", "4j", 0.5, 0, 0.1916]], "relaxed_in": "r²SCAN", "starting_structure": "a calculated one, made by putting other elements into a structure from the Materials Project or the Crystallography Open Database and relaxing it with the learned potential PET-OMat", "slab": {"atoms": 55, "thickness_A": 10.9, "surface_cell": {"a": 4.32, "b": 25.73, "gamma": 90.0}}}, "values": {"surface_energy_J_per_m2": 1.34, "work_function_eV": 3.74, "tensile_surface_stress_averaged_over_directions_N_per_m": 0.9, "outer_atoms_move_out_from_slab_middle_A": {"Ag": -0.08, "Si": {"least": -0.02, "greatest": 0.08}, "La": {"least": -0.34, "greatest": -0.06}}}, "ground_state": {"method": "r²SCAN", "program": "dft", "energy_above_hull_meV_per_atom": 29, "magnetic_order": "none"}, "run_times": {"this_property": ["The learned potential PET-OMat, first guess at the structure, which DFT may not use (11 atoms): 8 s on 4 vCPUs (Intel Xeon).", "The learned potential PET-OMat, screening and relaxations of candidate slabs, 3 runs (at most 112 atoms): from 44 s (1 face) to 4.5 min (14 faces) on 16 vCPUs, summing to 6.0 min.", "r²SCAN relaxation in a fixed cell, 3 runs (18 k-points, cell with vacuum, 6 steps): from 46 s (55 atoms) to 2.5 min (44 atoms) on 16 vCPUs, summing to 4.2 min.", "r²SCAN single point, 6 runs: from 36 s (55 atoms, 39 k-points, cell with vacuum) to 99 s (44 atoms, 36 k-points, cell with vacuum) on 16 vCPUs, summing to 6.6 min.", "Together these used 4.5 vCPU-hours.", "These runs were for 3 cuts of its faces together."]}}